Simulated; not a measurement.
{"formula": "Ti3AlC2", "space_group": "P6_3/mmc", "property": "Raman spectrum", "method": {"name": "harmonic modes at Γ, from force constants by perturbation theory in r²SCAN", "program": "The DFT code, with our own scripts for the modes and their symmetries", "known_error": "In our tests on 8 metals, half of 23 measured Raman lines were met within 2.1%, but three were 13 to 15% off."}, "notes": ["The lines' areas aren't calculated.", "The k-points can move a metal's low modes far: in our tests a denser mesh raised one by half in one metal, and made a large imaginary one real in another."], "caution": "Some of these results are doubtful; see the notes after them.", "values": {"lines_allowed_by_symmetry": 7, "strongest_line_cm-1": null, "strongest_line_percent_of_area": null, "strongest_line_efficiency_1e-9_per_cm_per_sr": null, "total_efficiency_1e-9_per_cm_per_sr": null, "lines": [{"frequency_cm-1": 128, "symmetry": "E2g", "kinetic_energy_and_motion": "Al 63%, Ti 34%"}, {"frequency_cm-1": 185, "symmetry": "E1g", "kinetic_energy_and_motion": "Ti 92%"}, {"frequency_cm-1": 203, "symmetry": "E2g", "kinetic_energy_and_motion": "Ti 57%, Al 37%"}, {"frequency_cm-1": 276, "symmetry": "A1g", "kinetic_energy_and_motion": "Ti 93%"}, {"frequency_cm-1": 627, "symmetry": "E2g", "kinetic_energy_and_motion": "C 92%; stretches Ti–C"}, {"frequency_cm-1": 627, "symmetry": "E1g", "kinetic_energy_and_motion": "C 92%; stretches Ti–C"}, {"frequency_cm-1": 673, "symmetry": "A1g", "kinetic_energy_and_motion": "C 93%; stretches Ti–C"}], "optical_modes_by_where_symmetry_allows_them": {"Raman": "2A1g + 2E1g + 3E2g", "infrared": "3A2u + 3E1u", "neither Raman nor infrared": "3B1g + 3B2u + 3E2u"}}, "structure": {"cell": {"a": 3.069, "c": 18.631}, "sites": [["Ti", "2a", 0, 0, 0], ["Ti", "4f", "1/3", "2/3", 0.1271], ["Al", "2b", 0, 0, 0.25], ["C", "4f", "1/3", "2/3", 0.5694]], "relaxed_in": "r²SCAN", "starting_structure": "a calculated one from the Materials Project"}, "measured": ["The measured highest Raman-active phonon that isn't an LO mode is 663 cm⁻¹, by Raman scattering (quoted by Hu et al., Physical Chemistry Chemical Physics, 2015).", "A measured frequency includes anharmonicity, which a harmonic one leaves out, and a mode that the measurement doesn't see can lie higher."], "ground_state": {"method": "r²SCAN", "program": "dft", "energy_above_hull_meV_per_atom": 0, "magnetic_order": "none"}, "notes_on_the_results": {"notes": ["In r²SCAN the crystal has no gap, so any laser would be in resonance.", "A separate calculation of its harmonic spectrum, by frozen waves, found no imaginary mode at its own wavevectors."]}, "run_times": {"this_property": ["r²SCAN DFPT Γ-point phonons with their ground state (12 atoms, 768 k-points): 4.8 min on 16 vCPUs (AMD EPYC)."]}}